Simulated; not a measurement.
{"formula": "La2MgPtO6", "space_group": "P2_1/c", "property": "point defect", "of": {"defect": "F on O's site", "site": ["O", "4e", 0.3372, 0.2129, 0.0446]}, "method": {"name": "r²SCAN supercell at one k-point, searched from several starting structures in PBEsol, corrected for its size, and set against HSE06's band edges", "program": "VASP 6.6.1, with our DFT code for the band edges and the permittivity, and pydefect 0.10.1 for the correction", "known_error": "Twenty donors' levels were 0.15 eV from measured ones on average, but the seven deeper than 0.1 eV were 0.4 off and the worst 1.4; formation energies were 0.5 eV off for Schottky and Frenkel pairs, nearly all in halides, and a like calculation of neutral oxygen vacancies was 0.8 eV off."}, "notes": ["Only the nearest neighbours are listed, so longer bonds may be left out. In such a compound of Pt, HSE06's gap may be too wide as well as too narrow, and the levels' depths err with it. The edges' error also passes into the formation energies of charged states, and of those with a shallow or localised carrier.", "The remaining notes are on the crystal's structure and ground state.", "In our tests on compounds of Rh, Ir, Pd, Pt or Au with oxygen or a halogen, the gap in r²SCAN was typically 30 to 50% narrower than HSE06's, which may itself be too wide."], "values": {"host_band_gap_eV": 3.9, "stable_charges": [1, 0, -1], "transition_levels": [{"charges": "+1/0", "above_valence_band_eV": 2.09, "below_conduction_band_eV": 1.81}, {"charges": "0/-1", "above_valence_band_eV": 2.65, "below_conduction_band_eV": 1.25}], "formation_energy_with_fermi_level_at_valence_band_top_eV": {"+1": -0.29, "0": 1.79, "-1": 4.44}, "formation_energy_with_fermi_level_in_mid_gap_eV": 1.66, "growth_for_these_energies": {"favours_the_defect": "most", "chemical_potentials_from_elements_at_0_K_eV": {"F": -3.35, "O": -1.1}, "in_equilibrium_with": ["solid MgO from the Materials Project", "solid LaOF from the Materials Project", "solid LaPt₂O₄ (structure by analogy)"]}, "unpaired_electrons": {"+1": 0, "0": 1, "-1": 0}, "capture_of_a_carrier": {"charge_before": 0, "captures": "hole", "zero_phonon_line_eV": 2.09, "relaxation_energy_eV": 1.25, "mean_phonon_energy_meV": 47, "huang_rhys_factor": 26.6, "classical_barrier_to_nonradiative_capture_eV": 0.14, "emission_peak_if_radiative_eV": 0.84, "emission_width_at_300_K_eV": 0.67}}, "structure": {"cell": {"a": 5.589, "b": 5.642, "c": 9.692, "beta": 125.23}, "sites": [["La", "4e", 0.2589, 0.0414, 0.7498], ["Mg", "2a", 0, 0, 0], ["Pt", "2d", 0.5, 0, 0.5], ["O", "4e", 0.1695, 0.0187, 0.2519], ["O", "4e", 0.2567, 0.7087, 0.0443], ["O", "4e", 0.3372, 0.2129, 0.0446]], "relaxed_in": "r²SCAN", "starting_structure": "a calculated one from the Open Quantum Materials Database"}, "ground_state": {"method": "r²SCAN", "program": "our DFT code", "energy_above_hull_meV_per_atom": 0, "magnetic_order": "none"}, "notes_on_the_results": {"notes": ["Charges from +1 to −1 were calculated, in a supercell of 80 atoms whose images lie 11.2 Å apart. There, at one mean-value k-point, away from Γ, VASP relaxed 13 defect structures with PBEsol, and then, with r²SCAN, the best at each charge that the defect held. A relaxation stops, often at its first step in the second functional, once it is predicted to gain under 4 meV more in the first or 8 meV in the second, and that gain is counted. One that runs out of steps may have up to 50 meV left. The size correction (after Kumagai and Oba) uses a static permittivity of 18.6 to 19.2 by axis. Of three sites it is on the one that is lowest at a charge of +1, by 0.03 and 0.04 eV in PBEsol. Its other charges were started only there, and on another site its levels may differ.", "Aligned by the mean electrostatic potential, HSE06's valence-band top lies 0.86 eV below r²SCAN's, and its conduction-band bottom 0.48 eV above r²SCAN's, whose gap is 2.56 eV with the supercell's settings. These values leave out spin–orbit coupling, which narrows the ground state's gap by 0.09 eV. Unless it is said below, a deep level stays put while those edges move, so its depth changes by that edge's shift.", "At a charge of +1, it has 1 Mg at 2.09 Å, 1 Pt at 2.11 Å and 3 La at 2.57 to 2.89 Å, where O had 1 Pt at 2.02 Å, 1 Mg at 2.06 Å and 3 La at 2.44 to 2.80 Å. At a charge of 0, with one unpaired electron and 64% of the atoms' spin on one Pt, it has 1 Mg at 1.93 Å, 1 Pt at 2.39 Å and 3 La at 2.45 to 2.90 Å, where O had 1 Pt at 2.02 Å, 1 Mg at 2.06 Å and 3 La at 2.44 to 2.80 Å, and lies 0.3 Å off the site. At a charge of −1, it has 1 Mg at 1.85 Å, 3 La at 2.35 to 2.94 Å and 1 Pt at 2.55 Å, where O had 1 Pt at 2.02 Å, 1 Mg at 2.06 Å and 3 La at 2.44 to 2.80 Å, and lies 0.5 Å off the site.", "At a charge of 0 the defect can capture a hole from the valence-band top, which frees 2.09 eV. The atoms then move, by 2.9 amu^½ Å in mass-weighted distance, and give 1.25 eV to phonons, so the emission peaks at 0.84 eV. Of that relaxation, 0.24 eV is the correction for the cell's size, mostly for the ions' polarisation beyond it. The motion and its forces are only those within the cell. By the forces that set off that motion, the phonons' mean energy is 47 meV, and so the Huang–Rhys factor is 27. That makes the band 0.57 eV wide at half its height in the cold, and 0.67 eV at 300 K. The two states' parabolas cross 0.14 eV up, which is the classical barrier to capture without light. Any error in HSE06's gap passes into these energies. Stiff modes rule the phonons' mean energy, so the Huang–Rhys factor is a lower bound. The hole is taken from its band's edge, though by this method it first traps itself in this crystal, by 0.34 eV, which would lower the zero-phonon line by as much. In our tests in GaN, this method's emission peaks were 0.15 to 0.9 eV too low.", "F₂ and O₂ are taken as no richer than at 1000 K and 1 bar, and all else is at 0 K. With the Fermi level less than 0.29 eV above the valence-band top its energy is below zero, so it would form until it had pushed the Fermi level back."]}, "run_times": {"this_property": ["Our DFT code, r²SCAN single point (20 atoms, 36 k-points): 13 s on 4 vCPUs (AMD EPYC).", "Our DFT code, HSE06 single point with band energies (20 atoms, 32 k-points, bands at 1 k-point): 1.9 min on 16 vCPUs (AMD EPYC).", "Our DFT code, r²SCAN single point with band energies (20 atoms, 72 k-points, bands at 4 k-points): 22 s on 4 vCPUs (AMD EPYC).", "Our DFT code, r²SCAN DFPT Γ-point phonons, permittivity and Born charges with their ground state (20 atoms, 75 k-points, further k-points of its own for the field's response): 63 s on 16 vCPUs (AMD EPYC).", "pydefect, finite-size charge corrections, 14 runs: 2 s each on 4 vCPUs (Intel Xeon), summing to 28 s.", "Its runs, timed or not, include those on the perfect crystal, and any on an element, but not those behind its hull of competing phases."]}}